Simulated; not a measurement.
{"formula": "LaBiO3", "space_group": "Pnma", "property": "electric field gradients and quadrupole couplings", "method": {"name": "r²SCAN", "program": "dft", "known_error": "In our tests on 74 crystals, 83 quadrupole couplings of various elements lay typically 10% from the measured ones, and within 25% four times in five, though small ones can be far off."}, "notes": ["The gradients are for atoms at rest. Vzz is the tensor's principal value of largest size. A coupling is the size of eQVzz/h, for the isotope's tabulated quadrupole moment Q (Stone, IAEA, INDC(NDS)-0833, 2021, and for Bi arXiv:2503.19488). A site's number counts its element's sites in the structure's order. The gradients are calculated with harder PAW data than usual, which can change the gradients at elements other than Bi by about a tenth.", "Spin–orbit coupling is left out, which can move the gradients at and beside Bi. In our tests it moved some heavy elements' by next to nothing, and Bi's in Bi₂Se₃ by over half.", "The remaining notes are on the crystal's structure and ground state.", "With spin–orbit coupling a gap in r²SCAN is usually too narrow, so it needn't be nearer the real one than the gap without."], "structure": {"cell": {"a": 6.55, "b": 8.756, "c": 6}, "sites": [["La", "4a", 0, 0, 0], ["Bi", "4c", 0.0225, 0.25, 0.4868], ["O", "4c", 0.4345, 0.25, 0.6736], ["O", "8d", 0.1728, 0.5764, 0.6508]], "relaxed_in": "r²SCAN", "starting_structure": "a calculated one from the Alexandria database"}, "values": {"sites": {"La": {"Vzz_1e21_V_per_m2": 6.69, "asymmetry": 0.76, "isotope": "139La", "quadrupole_coupling_size_MHz": 33.3, "highest_NQR_line_MHz": 6.7}, "Bi": {"Vzz_1e21_V_per_m2": -29.1, "asymmetry": 0.79, "Vzz_axis": "at 58° to its shortest bond (to O)", "isotope": "209Bi", "quadrupole_coupling_size_MHz": 297, "highest_NQR_line_MHz": 46.9}, "O1": {"Vzz_1e21_V_per_m2": 7.17, "asymmetry": 0.03, "isotope": "17O", "quadrupole_coupling_size_MHz": 4.44, "highest_NQR_line_MHz": 1.33}, "O2": {"Vzz_1e21_V_per_m2": 5.51, "asymmetry": 0.3, "isotope": "17O", "quadrupole_coupling_size_MHz": 3.41, "highest_NQR_line_MHz": 1.01}}}, "ground_state": {"method": "r²SCAN", "program": "dft", "energy_above_hull_meV_per_atom": 79, "magnetic_order": "none"}, "notes_on_the_results": {"notes": ["By Löwdin's projections, Bi's p orbital along the axis of Vzz holds 0.68 electrons, and the two across it 0.54 each on average. These counts move charge from anions to cations, so they compare only between sites with like neighbours, and to about 0.03 electron. In our tests an imbalance of under 0.2 electron followed the gradient poorly.", "The remaining notes are on the crystal's structure and ground state.", "Without spin–orbit coupling, a wide gap in r²SCAN of an oxide of Bi is typically within about 10% of the measured edge of absorption."]}, "run_times": {"this_property": ["r²SCAN single point with electric field gradients (20 atoms, 120 k-points, 800 eV cutoff): 67 s on 4 vCPUs (AMD EPYC).", "r²SCAN single point (20 atoms, 120 k-points): 34 s on 4 vCPUs (AMD EPYC).", "Together these used 6.7 vCPU-minutes."]}}